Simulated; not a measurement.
{"formula": "TiWMoCr", "space_group": "F-43m", "property": "Bader charges", "method": {"name": "r²SCAN, with Bader's analysis of the density", "program": "our DFT code", "known_error": "In our tests on over 100 crystals, our DFT code's and VASP's mean charges of an element differed by 0.01 e in the median, and by about 0.3 e at most, in perchlorates, where our DFT code's match a calculation with all the electrons."}, "notes": ["A Bader charge is not an oxidation state: in a salt it's usually smaller, and in an alloy it also counts how the atoms share the space.", "Our own script averages the atoms' charges, and gives any maximum of the density on a bond between two like atoms of a non-metal or metalloid to those atoms.", "Electrons between the atoms, as in an electride, count as an atom's unless the density has a maximum there.", "The values leave out spin–orbit coupling.", "The remaining notes are on the crystal's structure and ground state.", "r²SCAN puts the magnetic metals Cr, Fe and Co too low in energy beside many of their compounds, so one that has been made can seem unstable, most of all where that element is among its competing phases.", "r²SCAN can give a metal moments that are too large, or that the real one lacks, and can choose the wrong order."], "structure": {"cell": {"a": 6.208}, "sites": [["Ti", "4a", 0, 0, 0], ["W", "4b", 0.5, 0.5, 0.5], ["Mo", "4c", 0.25, 0.25, 0.25], ["Cr", "4d", 0.75, 0.75, 0.75]], "relaxed_in": "r²SCAN", "starting_structure": "a calculated one from the Alexandria database"}, "values": {"mean_charges_e": {"Ti": 1.22, "W": -0.7, "Mo": -0.57, "Cr": 0.05}, "mean_basin_volumes_Å3": {"Ti": 9.8, "W": 19.4, "Mo": 17.6, "Cr": 12.9}}, "ground_state": {"method": "r²SCAN", "program": "our DFT code", "energy_above_hull_meV_per_atom": 102, "magnetic_order": "antiferromagnetic"}, "run_times": {"this_property": ["Our DFT code, r²SCAN single point with Bader charges (16 atoms, 1,024 k-points, spin-polarised): 2.1 min on 16 vCPUs (AMD EPYC)."]}}